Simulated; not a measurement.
{"series": "The asymmetric 43.2° boundary (5 -8 4)/(-10 -2 1) (Σ35) in cubic conductors", "what_changes": "the conductor", "about": "These values are gathered from the members' own records, and the series may have further members that aren't given here. A pair of members is compared in the methods that have both. The methods disagree on it if two put it in opposite orders, each by more than any stated margin, and it's otherwise too close to tell if one is within that margin. Signs are counted likewise. A percentage is null where the mean size is within the margin. Agreement between methods doesn't show that they're right.", "quantities": [{"quantity": "the specific resistance at 300 K, in fΩ m²", "methods_and_checks": [{"for": ["Cu (fcc)", "Al (fcc)", "Ir (fcc)", "Mo (bcc)", "Rh (fcc)", "W (bcc)"], "about": "Plane-wave DFT, of one flat boundary in a small repeat, which r²SCAN relaxed from learned potentials' proposals. A resistance is from the Landauer transmission, and leaves out the perfect crystals' ballistic one. This method missed its lab check. As a share of what measured polycrystals show for each boundary crossed, which is itself uncertain by up to twofold, the median resistance of three to five clean general boundaries was about 110% in Al, 30% in Cu and 30% in Ni. Against less certain measurements it was about 110% in Ag, 50% in Au and 90% in Mo. In Zn the search gave too few boundaries to compare. Earlier studies by this method missed too, as real boundaries in bulk metals resisted more than the calculated ones. These energies haven't been compared with measurements."}, {"for": ["Al3Li (L12)", "Al3Lu (L12)", "Al3Sc (L12)", "AuAl2 (fluorite)", "IrAl (CsCl type)", "Ni3Si (L12)", "NiAl (CsCl type)", "NiSi2 (fluorite)", "PtAl2 (fluorite)", "RhAl (CsCl type)", "RuAl (CsCl type)", "Zr3Al (L12)"], "about": "Plane-wave DFT, of one flat boundary in a small repeat, which r²SCAN relaxed from learned potentials' proposals. A resistance is from the Landauer transmission, and leaves out the perfect crystals' ballistic one. We found no usable measurement of the resistance of a boundary or fault in such a compound. On elemental metals' clean boundaries this method missed its lab check, as in earlier studies, since real polycrystals resisted up to several times as much. These energies haven't been compared with measurements."}, {"for": ["CoAl (CsCl type)"], "about": "A resistance is from the Landauer transmission, and leaves out the perfect crystals' ballistic one. We found no usable measurement of the resistance of a boundary or fault in such a compound. On elemental metals' clean boundaries this method missed its lab check, as in earlier studies, since real polycrystals resisted up to several times as much. These energies haven't been compared with measurements."}], "members": [{"member": "Cu (fcc)", "note": "In r²SCAN another form, within 0.01 J/m² of this one, resists 7% less.", "r²SCAN": 0.178, "PBEsol": 0.177, "LAK": 0.183}, {"member": "Al (fcc)", "r²SCAN": 0.376, "PBEsol": 0.332, "LAK": 0.385}, {"member": "Al3Li (L12)", "note": "In r²SCAN another form, within 0.03 J/m² of this one, resists 6% more.", "r²SCAN": 0.855, "PBEsol": 0.803, "LAK": 0.894}, {"member": "Al3Lu (L12)", "note": "In r²SCAN another form, within 0.02 J/m² of this one, resists 11% more.", "r²SCAN": 1.87, "PBEsol": 1.82, "LAK": 1.88}, {"member": "Al3Sc (L12)", "note": "In r²SCAN another form, within 0.01 J/m² of this one, resists 6% more.", "r²SCAN": 1.85, "PBEsol": 1.84, "LAK": 1.87}, {"member": "AuAl2 (fluorite)", "note": "In r²SCAN, PBEsol and PBEsol+SOC: a crystal's potential in the slab strays from its bulk's by over 0.15 eV somewhere, so the slab may be too short.", "r²SCAN": 1.15, "PBEsol": 1.08, "LAK": 1.15, "PBEsol+SOC": 1.3}, {"member": "CoAl (CsCl type)"}, {"member": "Ir (fcc)", "note": "In r²SCAN another form, within 0.01 J/m² of this one, resists 6% less.", "r²SCAN": 0.639, "PBEsol": 0.622, "LAK": 0.671, "PBEsol+SOC": 0.661}, {"member": "IrAl (CsCl type)", "note": "In r²SCAN another form, within 0.01 J/m² of this one, resists 8% more. In r²SCAN, PBEsol, LAK and PBEsol+SOC: a crystal's potential in the slab strays from its bulk's by over 0.15 eV somewhere, so the slab may be too short. In LAK: the sum over k-points may be over 5% off.", "r²SCAN": 7.35, "PBEsol": 6.72, "LAK": 8.88, "PBEsol+SOC": 7.7}, {"member": "Mo (bcc)", "note": "In PBEsol: a crystal's potential in the slab strays from its bulk's by over 0.15 eV somewhere, so the slab may be too short.", "r²SCAN": 0.947, "PBEsol": 0.908, "LAK": 0.999}, {"member": "Ni3Si (L12)", "note": "Atoms in the middle between the two boundaries lie up to 0.2 Å from the crystal's sites, so the junction is strained where it meets the perfect crystals, and a longer cell may give other values. In r²SCAN another form, within 0.03 J/m² of this one, resists 23% less. Moments lower the cell by 0.02 eV in r²SCAN (with up to 0.2 μB). Not every method gains by them, so they may be a functional's error. The energy takes that state, unrelaxed, but the structure and the resistance are those of the higher state without spin.", "r²SCAN": 9.24, "PBEsol": 10.5, "LAK": 7.89}, {"member": "NiAl (CsCl type)", "note": "Atoms in the middle between the two boundaries lie up to 0.3 Å from the crystal's sites, so the junction is strained where it meets the perfect crystals, and a longer cell may give other values. In r²SCAN another form, within 0.03 J/m² of this one, resists 11% less. In r²SCAN and PBEsol: a crystal's potential in the slab strays from its bulk's by over 0.15 eV somewhere, so the slab may be too short.", "r²SCAN": 0.691, "PBEsol": 0.658, "LAK": 0.736}, {"member": "NiSi2 (fluorite)", "note": "In r²SCAN another form, within 0.04 J/m² of this one, resists 8% less.", "r²SCAN": 4.71, "PBEsol": 3.91, "LAK": 5.25}, {"member": "PtAl2 (fluorite)", "note": "Atoms in the middle between the two boundaries lie up to 0.2 Å from the crystal's sites, so the junction is strained where it meets the perfect crystals, and a longer cell may give other values.", "r²SCAN": 0.873, "PBEsol": 0.843, "LAK": 0.887, "PBEsol+SOC": 0.951}, {"member": "Rh (fcc)", "r²SCAN": 0.433, "PBEsol": 0.437, "LAK": 0.425}, {"member": "RhAl (CsCl type)", "r²SCAN": 3.31, "PBEsol": 3.19, "LAK": 3.51}, {"member": "RuAl (CsCl type)", "note": "In r²SCAN another form, within 0.01 J/m² of this one, resists 6% less.", "r²SCAN": 1.5, "PBEsol": 1.41, "LAK": 1.6}, {"member": "W (bcc)", "r²SCAN": 1.49, "PBEsol": 1.36, "LAK": 1.79, "PBEsol+SOC": 1.65}, {"member": "Zr3Al (L12)", "r²SCAN": 3.0, "PBEsol": 2.95, "LAK": 3.03}]}, {"quantity": "the energy, in J/m²", "methods_and_checks": [{"for": ["Cu (fcc)", "Al (fcc)", "Ir (fcc)", "Mo (bcc)", "Rh (fcc)", "W (bcc)"], "about": "Plane-wave DFT, of one flat boundary in a small repeat, which r²SCAN relaxed from learned potentials' proposals. A resistance is from the Landauer transmission, and leaves out the perfect crystals' ballistic one. This method missed its lab check. As a share of what measured polycrystals show for each boundary crossed, which is itself uncertain by up to twofold, the median resistance of three to five clean general boundaries was about 110% in Al, 30% in Cu and 30% in Ni. Against less certain measurements it was about 110% in Ag, 50% in Au and 90% in Mo. In Zn the search gave too few boundaries to compare. Earlier studies by this method missed too, as real boundaries in bulk metals resisted more than the calculated ones. These energies haven't been compared with measurements."}, {"for": ["Al3Li (L12)", "Al3Lu (L12)", "Al3Sc (L12)", "AuAl2 (fluorite)", "IrAl (CsCl type)", "Ni3Si (L12)", "NiAl (CsCl type)", "NiSi2 (fluorite)", "PtAl2 (fluorite)", "RhAl (CsCl type)", "RuAl (CsCl type)", "Zr3Al (L12)"], "about": "Plane-wave DFT, of one flat boundary in a small repeat, which r²SCAN relaxed from learned potentials' proposals. A resistance is from the Landauer transmission, and leaves out the perfect crystals' ballistic one. We found no usable measurement of the resistance of a boundary or fault in such a compound. On elemental metals' clean boundaries this method missed its lab check, as in earlier studies, since real polycrystals resisted up to several times as much. These energies haven't been compared with measurements."}, {"for": ["CoAl (CsCl type)"], "about": "A resistance is from the Landauer transmission, and leaves out the perfect crystals' ballistic one. We found no usable measurement of the resistance of a boundary or fault in such a compound. On elemental metals' clean boundaries this method missed its lab check, as in earlier studies, since real polycrystals resisted up to several times as much. These energies haven't been compared with measurements."}], "members": [{"member": "Cu (fcc)", "note": "In r²SCAN another form, within 0.01 J/m² of this one, resists 7% less.", "r²SCAN": 1.04, "PBEsol": 1.09, "RPBE": 0.84}, {"member": "Al (fcc)", "r²SCAN": 0.73, "PBEsol": 0.62, "RPBE": 0.55}, {"member": "Al3Li (L12)", "note": "In r²SCAN another form, within 0.03 J/m² of this one, resists 6% more.", "r²SCAN": 0.62, "PBEsol": 0.63, "RPBE": 0.56}, {"member": "Al3Lu (L12)", "note": "In r²SCAN another form, within 0.02 J/m² of this one, resists 11% more.", "r²SCAN": 1.02, "PBEsol": 1.03, "RPBE": 0.79}, {"member": "Al3Sc (L12)", "note": "In r²SCAN another form, within 0.01 J/m² of this one, resists 6% more.", "r²SCAN": 1.13, "PBEsol": 1.12, "RPBE": 0.94}, {"member": "AuAl2 (fluorite)", "note": "In r²SCAN, PBEsol and PBEsol+SOC: a crystal's potential in the slab strays from its bulk's by over 0.15 eV somewhere, so the slab may be too short.", "r²SCAN": 1.02, "PBEsol": 0.93, "RPBE": 0.82}, {"member": "CoAl (CsCl type)"}, {"member": "Ir (fcc)", "note": "In r²SCAN another form, within 0.01 J/m² of this one, resists 6% less.", "r²SCAN": 2.08, "PBEsol": 2.27, "RPBE": 1.9}, {"member": "IrAl (CsCl type)", "note": "In r²SCAN another form, within 0.01 J/m² of this one, resists 8% more. In r²SCAN, PBEsol, LAK and PBEsol+SOC: a crystal's potential in the slab strays from its bulk's by over 0.15 eV somewhere, so the slab may be too short. In LAK: the sum over k-points may be over 5% off.", "r²SCAN": 1.61, "PBEsol": 1.56, "RPBE": 1.37}, {"member": "Mo (bcc)", "note": "In PBEsol: a crystal's potential in the slab strays from its bulk's by over 0.15 eV somewhere, so the slab may be too short.", "r²SCAN": 2.04, "PBEsol": 1.98, "RPBE": 1.82}, {"member": "Ni3Si (L12)", "note": "Atoms in the middle between the two boundaries lie up to 0.2 Å from the crystal's sites, so the junction is strained where it meets the perfect crystals, and a longer cell may give other values. In r²SCAN another form, within 0.03 J/m² of this one, resists 23% less. Moments lower the cell by 0.02 eV in r²SCAN (with up to 0.2 μB). Not every method gains by them, so they may be a functional's error. The energy takes that state, unrelaxed, but the structure and the resistance are those of the higher state without spin.", "r²SCAN": 1.52, "PBEsol": 1.58, "RPBE": 1.23}, {"member": "NiAl (CsCl type)", "note": "Atoms in the middle between the two boundaries lie up to 0.3 Å from the crystal's sites, so the junction is strained where it meets the perfect crystals, and a longer cell may give other values. In r²SCAN another form, within 0.03 J/m² of this one, resists 11% less. In r²SCAN and PBEsol: a crystal's potential in the slab strays from its bulk's by over 0.15 eV somewhere, so the slab may be too short.", "r²SCAN": 1.22, "PBEsol": 1.13, "RPBE": 1.01}, {"member": "NiSi2 (fluorite)", "note": "In r²SCAN another form, within 0.04 J/m² of this one, resists 8% less.", "r²SCAN": 1.11, "PBEsol": 1.12, "RPBE": 0.95}, {"member": "PtAl2 (fluorite)", "note": "Atoms in the middle between the two boundaries lie up to 0.2 Å from the crystal's sites, so the junction is strained where it meets the perfect crystals, and a longer cell may give other values.", "r²SCAN": 0.89, "PBEsol": 0.79, "RPBE": 0.79}, {"member": "Rh (fcc)", "r²SCAN": 1.72, "PBEsol": 1.9, "RPBE": 1.55}, {"member": "RhAl (CsCl type)", "r²SCAN": 1.73, "PBEsol": 1.69, "RPBE": 1.47}, {"member": "RuAl (CsCl type)", "note": "In r²SCAN another form, within 0.01 J/m² of this one, resists 6% less.", "r²SCAN": 1.72, "PBEsol": 1.71, "RPBE": 1.54}, {"member": "W (bcc)", "r²SCAN": 2.64, "PBEsol": 2.52, "RPBE": 2.34}, {"member": "Zr3Al (L12)", "r²SCAN": 1.01, "PBEsol": 1.06, "RPBE": 0.94}]}]}